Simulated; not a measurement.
{"material": "amorphous Ho₀.₉Zr₀.₁O₁.₅₅ on 4H-SiC", "family": "amorphous insulators on GaN and silicon carbide", "design": {"channel": "4H-SiC", "host": "Ho", "guest": "Zr", "share": 0.1, "nitrogen": 0}, "what": "one cell of amorphous Ho₀.₉Zr₀.₁O₁.₅₅", "formula": "Ho34Zr4O59", "method": "Quenched from the melt with the learned potential PET-MAD, which also gave the vibrations, and relaxed with its cell in r²SCAN (our DFT code). The gap with vibrations is from one snapshot, so its difference from the gap at rest is noisy. A gap is at Γ. It passes over one filled level for every 20 anions, and up to as many empty ones that are spread over fewer than ten atoms. The optical permittivity is from r²SCAN in VASP.", "check_against_measurements": {"summary": "Barriers for holes were compared with 18 photoemission values from three groups, mostly of simple oxides on GaN. A change of insulator within one group's values was 0.63 eV off, against 1.03 eV for predicting no change, but among the metal oxides alone it was hardly better than predicting no change. Barriers for electrons failed the same check (1.6 eV off, no better than no change), and oxynitrides, the interface's own dipole and the other properties are unchecked.", "properties": {"barrier for holes": {"bar": "missed, with an error in a change of 0.63 eV, where 0.5 was allowed and predicting no change gives 1.03", "least_change_taken_as_resolved": "0.65 eV"}}, "failed": {"barrier for electrons": "an error in a change of 1.63 eV, against a bar of 0.50 and 1.60 for predicting no change"}}, "known_limit": "Against 12 measured cases on GaN and SiC, ten of this method's conduction edges were within about 0.8 eV, as often high as low. MgO's was about 3 eV too low, and that of an oxide of Al and Ti 1.5 eV too high. So a change in the barrier for electrons between insulators was no better than predicting none. Where our DFT code holds a lanthanide's 4f shell in the core, it uses pslibrary's PAW files with an added f projector. That projector was set by agreement with VASP, so a repeat in VASP isn't wholly independent.", "caveats": ["The learned potential treated Ho as Y. DFT has Ho with its 4f shell in the core, so the edges leave out any 4f levels.", "By our own rule, a cell is partly crystallised if its cations' strongest Bragg peak is over half a perfect crystal's. Glassy ones have 0.15 to 0.4 of it, and some lie between.", "The hybrid's gaps of these glasses can miss those of real films by about 2 eV either way. Silica's is 9.9 eV against a measured 8.9 (Afanas'ev and Stesmans, 2000), and MgO's barriers on GaN are 2.3 eV for holes and 0.1 for electrons, against a measured 1.2 and 2.8 (Supardan and colleagues, 2019)."], "quench_ps": 13.8, "partly_crystallised": false, "density_g_cm3": 8.251, "optical_permittivity_zz": 3.896, "gap_ev": {"r2scan": 4.349, "hse06": 5.35, "dielectric_dependent_pbe0": 6.143, "dielectric_dependent_pbe0_with_vibrations": 5.829}, "cations": {"Ho": {"anions_around": 6.382, "median_bond_angstrom": 2.268}, "Zr": {"anions_around": 5.75, "median_bond_angstrom": 2.084}}, "largest_force_left_ev_angstrom": 0.021, "structure_from_learned_potential": {"lattice_angstrom": [[11.264, 0.0, 0.0], [0.0, 11.264, 0.0], [0.0, 0.0, 11.264]], "sites_fractional": [["O", 0.4792, 0.1061, 0.4367], ["O", 0.464, 0.3421, 0.5247], ["O", 0.1639, 0.935, 0.9611], ["O", 0.6602, 0.1412, 0.2578], ["Ho", 0.4974, 0.5348, 0.597], ["Zr", 0.5315, 0.7261, 0.3429], ["O", 0.3426, 0.6517, 0.6555], ["Ho", 0.9221, 0.3667, 0.209], ["Ho", 0.1002, 0.2708, 0.7722], ["O", 0.9862, 0.4827, 0.6117], ["O", 0.9787, 0.4786, 0.3533], ["Ho", 0.8428, 0.1951, 0.9742], ["O", 0.7636, 0.3807, 0.352], ["O", 0.753, 0.3356, 0.0807], ["O", 0.2312, 0.8566, 0.743], ["Ho", 0.8448, 0.386, 0.7076], ["Zr", 0.5462, 0.7001, 0.0174], ["O", 0.4166, 0.1783, 0.7601], ["Ho", 0.5057, 0.2172, 0.1424], ["Ho", 0.0701, 0.3655, 0.4743], ["O", 0.8636, 0.7627, 0.8247], ["O", 0.2255, 0.4028, 0.7143], ["Ho", 0.3572, 0.3915, 0.3675], ["O", 0.5684, 0.7343, 0.6084], ["Ho", 0.4389, 0.7948, 0.7701], ["Ho", 0.3147, 0.8787, 0.0886], ["Ho", 0.7258, 0.675, 0.7112], ["O", 0.9817, 0.9424, 0.6506], ["Ho", 0.6245, 0.9635, 0.1769], ["O", 0.9624, 0.9693, 0.4175], ["O", 0.5147, 0.4699, 0.7846], ["Zr", 0.7743, 0.8903, 0.9223], ["O", 0.5219, 0.2613, 0.9577], ["Ho", 0.8384, 0.0888, 0.3367], ["Ho", 0.3096, 0.0764, 0.3118], ["Ho", 0.1606, 0.582, 0.6712], ["Ho", 0.9184, 0.6077, 0.9568], ["O", 0.1203, 0.7299, 0.5377], ["Ho", 0.1807, 0.2968, 0.0822], ["O", 0.4623, 0.5715, 0.397], ["O", 0.4304, 0.8461, 0.4201], ["Ho", 0.2872, 0.8358, 0.5521], ["Ho", 0.8315, 0.7601, 0.2078], ["Ho", 0.6685, 0.4745, 0.2096], ["Ho", 0.0262, 0.9847, 0.0962], ["O", 0.317, 0.2524, 0.2129], ["O", 0.3791, 0.7135, 0.9541], ["O", 0.3015, 0.4276, 0.0018], ["O", 0.9604, 0.2278, 0.6294], ["O", 0.1884, 0.9821, 0.1988], ["O", 0.0912, 0.472, 0.1305], ["O", 0.786, 0.5254, 0.8383], ["O", 0.2182, 0.7097, 0.1599], ["O", 0.9146, 0.0117, 0.8998], ["O", 0.5749, 0.5326, 0.0477], ["Ho", 0.2238, 0.5975, 0.007], ["Ho", 0.1121, 0.6091, 0.2924], ["O", 0.613, 0.7513, 0.8605], ["O", 0.6932, 0.805, 0.0676], ["Ho", 0.5768, 0.9469, 0.5174], ["O", 0.487, 0.777, 0.1745], ["O", 0.6988, 0.9615, 0.764], ["O", 0.2063, 0.4998, 0.4218], ["O", 0.6968, 0.6374, 0.3158], ["Zr", 0.9691, 0.8173, 0.5067], ["O", 0.5286, 0.3542, 0.2733], ["O", 0.949, 0.3335, 0.8737], ["O", 0.432, 0.9596, 0.6514], ["O", 0.9797, 0.2229, 0.3646], ["O", 0.7105, 0.499, 0.5983], ["O", 0.0952, 0.6392, 0.8575], ["O", 0.2162, 0.2083, 0.9152], ["O", 0.4344, 0.9532, 0.9139], ["O", 0.1848, 0.1231, 0.6788], ["O", 0.7284, 0.0978, 0.5157], ["O", 0.4395, 0.0301, 0.1673], ["Ho", 0.8264, 0.5568, 0.4473], ["Ho", 0.0772, 0.0938, 0.5155], ["O", 0.233, 0.9981, 0.4719], ["O", 0.2281, 0.2408, 0.4486], ["O", 0.7349, 0.2289, 0.7964], ["Ho", 0.6181, 0.2545, 0.4234], ["O", 0.9943, 0.1974, 0.1039], ["Ho", 0.5669, 0.0925, 0.8467], ["Ho", 0.3585, 0.163, 0.5789], ["Ho", 0.8331, 0.0758, 0.6827], ["Ho", 0.6454, 0.4088, 0.9139], ["O", 0.9425, 0.7966, 0.0375], ["O", 0.8327, 0.7244, 0.559], ["O", 0.6867, 0.0459, 0.9981], ["O", 0.8479, 0.9654, 0.1882], ["Ho", 0.3733, 0.3494, 0.8424], ["O", 0.6604, 0.8709, 0.3476], ["O", 0.8453, 0.5656, 0.1327], ["Ho", 0.2788, 0.0346, 0.8269], ["Ho", 0.052, 0.8481, 0.8245], ["O", 0.9577, 0.7194, 0.348]]}, "structure_after_r2scan": {"lattice_angstrom": [[11.373, -0.14, 0.271], [-0.14, 10.758, 0.131], [0.271, 0.131, 11.387]], "sites_fractional": [["O", 0.4669, 0.1098, 0.4348], ["O", 0.4657, 0.3466, 0.5228], ["O", 0.1672, 0.9292, 0.9584], ["O", 0.665, 0.1401, 0.2608], ["Ho", 0.4976, 0.5363, 0.5961], ["Zr", 0.5295, 0.7289, 0.3352], ["O", 0.3468, 0.6525, 0.6471], ["Ho", 0.9464, 0.3765, 0.2241], ["Ho", 0.0929, 0.2752, 0.7728], ["O", 0.0144, 0.4595, 0.6431], ["O", 0.981, 0.4932, 0.3761], ["Ho", 0.8371, 0.2035, 0.9737], ["O", 0.7727, 0.3779, 0.3414], ["O", 0.7167, 0.3238, 0.0658], ["O", 0.2258, 0.8364, 0.7448], ["Ho", 0.8403, 0.3804, 0.7042], ["Zr", 0.5391, 0.702, 0.0164], ["O", 0.4209, 0.1778, 0.7595], ["Ho", 0.5196, 0.2222, 0.1424], ["Ho", 0.0783, 0.3725, 0.481], ["O", 0.8622, 0.7539, 0.8275], ["O", 0.2371, 0.3975, 0.7135], ["Ho", 0.3649, 0.3915, 0.3634], ["O", 0.5729, 0.7428, 0.6127], ["Ho", 0.4342, 0.7865, 0.7689], ["Ho", 0.3164, 0.8947, 0.0795], ["Ho", 0.7243, 0.6784, 0.711], ["O", 0.9968, 0.9249, 0.6589], ["Ho", 0.6295, 0.9626, 0.1779], ["O", 0.9173, 0.9902, 0.4672], ["O", 0.5048, 0.4806, 0.7839], ["Zr", 0.7766, 0.8912, 0.9196], ["O", 0.5023, 0.2556, 0.9578], ["Ho", 0.8401, 0.0983, 0.3342], ["Ho", 0.3097, 0.0725, 0.314], ["Ho", 0.1667, 0.5831, 0.686], ["Ho", 0.9137, 0.5776, 0.9382], ["O", 0.1235, 0.7078, 0.5277], ["Ho", 0.1914, 0.2731, 0.0946], ["O", 0.4648, 0.5715, 0.4033], ["O", 0.4217, 0.8456, 0.4182], ["Ho", 0.2803, 0.8326, 0.5528], ["Ho", 0.8477, 0.7559, 0.1904], ["Ho", 0.6833, 0.4708, 0.194], ["Ho", 0.0274, 0.9966, 0.083], ["O", 0.3335, 0.2564, 0.2168], ["O", 0.3736, 0.7077, 0.9582], ["O", 0.2898, 0.4256, 0.0034], ["O", 0.9557, 0.2148, 0.639], ["O", 0.1943, 0.0409, 0.1661], ["O", 0.1138, 0.4665, 0.1642], ["O", 0.7746, 0.5211, 0.8265], ["O", 0.219, 0.7282, 0.167], ["O", 0.9197, 0.0176, 0.9087], ["O", 0.5752, 0.5313, 0.0494], ["Ho", 0.2116, 0.5986, 0.024], ["Ho", 0.1246, 0.627, 0.3138], ["O", 0.6094, 0.7543, 0.8597], ["O", 0.7001, 0.7987, 0.0679], ["Ho", 0.5648, 0.949, 0.5122], ["O", 0.4867, 0.7826, 0.1718], ["O", 0.706, 0.9646, 0.7673], ["O", 0.2161, 0.4968, 0.4183], ["O", 0.7002, 0.64, 0.3012], ["Zr", 0.9825, 0.8174, 0.5047], ["O", 0.5385, 0.3609, 0.2743], ["O", 0.9436, 0.3565, 0.8772], ["O", 0.4147, 0.9581, 0.6471], ["O", 0.9926, 0.2278, 0.3689], ["O", 0.7118, 0.4944, 0.5922], ["O", 0.0941, 0.6271, 0.8688], ["O", 0.2049, 0.2043, 0.9112], ["O", 0.4281, 0.9523, 0.9091], ["O", 0.1865, 0.1245, 0.6727], ["O", 0.711, 0.1056, 0.5142], ["O", 0.4466, 0.0296, 0.1713], ["Ho", 0.813, 0.5654, 0.4353], ["Ho", 0.0826, 0.096, 0.5169], ["O", 0.1826, 0.955, 0.4392], ["O", 0.2331, 0.2292, 0.4475], ["O", 0.725, 0.2433, 0.8089], ["Ho", 0.6182, 0.2589, 0.4197], ["O", 0.9839, 0.2076, 0.1066], ["Ho", 0.5684, 0.0964, 0.8497], ["Ho", 0.3632, 0.1802, 0.5841], ["Ho", 0.8378, 0.051, 0.6484], ["Ho", 0.6297, 0.4062, 0.9058], ["O", 0.9528, 0.7943, 0.0286], ["O", 0.8468, 0.7168, 0.5624], ["O", 0.6848, 0.0474, 0.9992], ["O", 0.8592, 0.9647, 0.1955], ["Ho", 0.3639, 0.3478, 0.8476], ["O", 0.6512, 0.8746, 0.352], ["O", 0.865, 0.5464, 0.1264], ["Ho", 0.2775, 0.03, 0.817], ["Ho", 0.0498, 0.8391, 0.8359], ["O", 0.9623, 0.7404, 0.3402]]}, "run_times": ["r²SCAN and HSE06 on the channel's crystal in our DFT code (8 atoms): 8 s on 16 vCPUs (Intel Xeon).", "melt, quench and vibrations of the glass with PET-MAD, 6 runs (97 atoms): 1,484 to 1,736 s each on 4 vCPUs (AMD EPYC).", "r²SCAN relaxation of the glass in our DFT code, 6 runs (97 atoms): 338 to 643 s each on 16 vCPUs (AMD EPYC, Intel Xeon).", "levels of the glass in our DFT code, once with HSE06 and twice with dielectric-dependent PBE0, 6 runs (97 atoms): 226 to 425 s each on 16 vCPUs (AMD EPYC, Intel Xeon).", "melt and quench of the insulator on the channel with PET-MAD, 10 runs (272 atoms): 671 to 1,407 s each on 16 vCPUs (AMD EPYC, Intel Xeon).", "r²SCAN relaxation of the stack in our DFT code, 10 runs (368 atoms): 283 to 632 s each on 16 vCPUs (AMD EPYC, Intel Xeon)."]}